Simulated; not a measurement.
{"formula": "TiFeCoSn", "space_group": "F-43m", "property": "relaxed structure and formation energy", "method": {"name": "r²SCAN", "program": "dft", "known_error": "On magnetic metals in our tests, it missed measured formation enthalpies by 0.08 eV per atom and volumes by 2% on average. Its competing phases and elements may have used any of our builds. Put on one zero, their energies agreed within 0.13 meV per atom in nine of ten, but about one magnetic run in fifty ended in another state."}, "notes": ["A learned potential took the relaxation's first steps, and DFT finished it. No distortion of lower symmetry was looked for, except any that an order of spins or orbitals brings, so the crystal may be unstable against one.", "The values with spin–orbit coupling rest on a further run, with no atom moved and the spins started along c. All the others leave it out.", "The hull is built from a list of measured and predicted phases of these elements, in the same method. Most of those were relaxed by a learned potential and then loosely by DFT, which in a few left the potential's cell as it was.", "In our tests the cohesive energies of 22 transition metals missed by 0.4 eV per atom on average, and a compound carries its elements' errors in proportion.", "The states at the Fermi level are averaged over about 0.1 eV.", "Our list of phases has no other structure of this formula, so none was compared.", "r²SCAN puts the magnetic metals Cr, Fe and Co too low in energy beside many of their compounds, so one that has been made can seem unstable, most of all where that element is among its competing phases. In our tests, the formation energies of CoSb, Co₂P, Zr₂Co, HfCo₂, FeGe, FeSi and Cr₃Si lay about 0.1 to 0.2 eV per atom above measured ones, but those of Pt's alloys with Cr or Fe (CrPt₃, FePt, FePt₃ and Fe₃Pt) lay about as far below. r²SCAN puts grey tin, the reference for Sn, about 0.1 eV per atom too far below white tin, the metal (against the real difference in Mehl et al., arXiv:2010.07168). So a metal's formation energy can be about 0.1 eV too high for each Sn atom, as our fit to measured intermetallics also finds, with a wide scatter. That changes its energy above the hull only where elemental Sn is a competing phase.", "r²SCAN can give a metal moments that are too large, or that the real one lacks, and can choose the wrong order."], "caution": "Some of these results are doubtful; see the notes after them.", "structure": {"cell": {"a": 6.079}, "sites": [["Ti", "4a", 0, 0, 0], ["Fe", "4c", 0.25, 0.25, 0.25], ["Co", "4d", 0.75, 0.75, 0.75], ["Sn", "4b", 0.5, 0.5, 0.5]], "relaxed_in": "r²SCAN", "before_relaxation": {"source": "a calculated one from the Open Quantum Materials Database", "space_group": "F-43m", "cell": {"a": 6.048}, "sites": [["Ti", "4a", 0, 0, 0], ["Fe", "4c", 0.25, 0.25, 0.25], ["Co", "4d", 0.75, 0.75, 0.75], ["Sn", "4b", 0.5, 0.5, 0.5]]}}, "values": {"formation_energy_eV_per_atom": -0.239, "energy_above_hull_meV_per_atom": 57, "cohesive_energy_eV_per_atom": 4.57, "band_gap_eV": 0.0, "states_at_fermi_level_per_eV_per_atom": 0.32, "unenhanced_sommerfeld_coefficient_mJ_per_K2_per_mol_of_atoms": 0.75, "density_g_per_cm3": 8.32, "volume_Å3_per_atom": 14.04, "magnetic_order": "antiferromagnetic", "kind_of_order_is_decided_in_this_method": true, "net_moment_μB_per_formula_unit": 0.0, "formation_energy_with_spin_orbit_eV_per_atom": -0.239, "band_gap_with_spin_orbit_eV": 0.0, "states_at_fermi_level_with_spin_orbit_per_eV_per_atom": 0.32, "dimensions_of_bonding": 3, "is_polar": false, "nearest_neighbours_Å": {"Fe–Sn": 2.63, "Ti–Co": 2.63, "Ti–Fe": 2.63}, "neighbours": {"Ti": "4 Fe at 2.63 Å, 4 Co at 2.63 Å and 6 Sn at 3.04 Å", "Fe": "4 Ti at 2.63 Å, 4 Sn at 2.63 Å and 6 Co at 3.04 Å", "Co": "4 Ti at 2.63 Å, 4 Sn at 2.63 Å and 6 Fe at 3.04 Å", "Sn": "4 Fe at 2.63 Å, 4 Co at 2.63 Å and 6 Ti at 3.04 Å"}, "lowest_mixture_of_other_formulas": [{"formula": "Fe9Co7", "space_group": "Pm-3m", "share_of_atoms": 0.444, "formation_energy_eV_per_atom": -0.205, "structure_is_from": "the Materials Project"}, {"formula": "Ti6Sn5", "space_group": "P6_3/mmc", "share_of_atoms": 0.306, "formation_energy_eV_per_atom": -0.397, "structure_is_from": "the Materials Project"}, {"formula": "Ti2Sn3", "space_group": "Cmce", "share_of_atoms": 0.139, "formation_energy_eV_per_atom": -0.303, "structure_is_from": "the Materials Project"}, {"formula": "Co2TiSn", "space_group": "Fm-3m", "share_of_atoms": 0.111, "formation_energy_eV_per_atom": -0.373, "structure_is_from": "the Materials Project"}], "energy_above_that_mixture_meV_per_atom": 57}, "notes_on_the_results": {"notes": ["The formation energy is relative to ω-Ti (lower in r²SCAN than its usual form), ferromagnetic bcc Fe, ferromagnetic fcc Co (lower in r²SCAN than its usual form) and grey Sn.", "In its magnetic order, a distortion strains the crystal by up to 2.3%, which is averaged out in the structure that is given."]}, "run_times": {"relaxation_and_ground_state": ["The learned potential PET-OMat, first guess at the structure, which DFT may not use (4 atoms): 7 s on 4 vCPUs (Intel Xeon).", "r²SCAN single point, 4 runs (4 atoms, spin-polarised): from 10 s (6×6×6 k-mesh) to 20 s (864 k-points, light settings) on 4 vCPUs (AMD EPYC), summing to 59 s.", "r²SCAN relaxation (4 atoms, 9×9×9 k-mesh, spin-polarised, 8 steps): 18 s on 4 vCPUs (AMD EPYC).", "r²SCAN relaxation, 2 runs (spin-polarised): 14 s (8 atoms, 360 k-points, 5 steps) and 15 s (4 atoms, 16×16×16 k-mesh, 4 steps) on 16 vCPUs (AMD EPYC).", "r²SCAN single point, 15 runs: from 6 s (4 atoms, 9×9×9 k-mesh, light settings) to 63 s (8 atoms, 768 k-points, spin-polarised) on 4 vCPUs (AMD EPYC), summing to 6.0 min.", "r²SCAN single point (16 atoms, 256 k-points, spin-polarised, light settings): 20 s on 16 vCPUs (AMD EPYC).", "r²SCAN single point with band energies (8 atoms, 768 k-points, bands at 193 k-points, spin-polarised): 25 s on 16 vCPUs (AMD EPYC).", "r²SCAN single point with density of states (8 atoms, 245 k-points, 1,960-point k-mesh for the density of states, spin-polarised): 17 s on 16 vCPUs (AMD EPYC).", "r²SCAN+SOC single point with density of states (8 atoms, 245 k-points, 1,960-point k-mesh for the density of states): 49 s on 16 vCPUs (AMD EPYC).", "Together these used 67 vCPU-minutes."]}}